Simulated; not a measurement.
{"material": "amorphous Hf₆₀Ta₄₀ oxide", "family": "amorphous high-κ oxides", "design": {"base": "Hf", "second": "Ta", "second_percent": 40, "third": null, "third_percent": 0, "fourth": null, "fourth_percent": 0, "nitrogen": 0}, "nominal_atomic_percent": {"Hf": 18.75, "O": 68.75, "Ta": 12.5}, "method": "One cell of this glass, which learned potentials quenched from the melt and DFT then relaxed. One cell's values scatter about the glass's. Springs kept the hot anions from pairing. So fast a quench leaves more disorder than a real glass has, and the composition may really crystallise or unmix. VASP then calculated the cells in r²SCAN+rVV10 at one k-point, without spin. A cell counts as relaxed if no force is over 0.15 eV/Å. A learned potential proposes how the ions follow a strain or a field, and directions in which it slides are pinned. That can leave one cell's modulus a fifth too high. The moduli are Voigt's averages, an upper bound. Neighbours are counted within 1.32 times the cation's usual distance to its three nearest anions, and their means are over the cations. The mean bond length averages each kind of bond's median. The formation energy is from the elements' crystals and molecules, whose runs had their own cutoff and k-meshes, with no correction. The electrons' responses are plain r²SCAN's. The spectrum is of independent electrons on a finer mesh, with the empty bands raised by HSE06's shift. Tauc's line is fitted where α is 30,000 to 200,000 per cm, and no gap is given where it ends well below the cells' lowest transitions. The index is at 633 nm, from ε∞ in a finite field, with that spectrum's dispersion.", "check_against_measurements": {"summary": "Against measurements on dense films and bulk glasses of oxides and oxynitrides, this method's mean error, and its root-mean-square error in a change, were: density 1% low and 5% (45 cases); Young's modulus 18% low and 21% (29 cases); index 1% high and 3% (34 cases); dielectric constant κ 3% low and 37% (76 cases); Tauc gap 13% low and 23% (31 cases, and 1 with no value). Over amorphous materials of all sorts, they were 1% high and 2% for 50 bond lengths, and 1% high and 13% for 53 coordination numbers. No formation energy or thermal conductivity was compared.", "properties": {"density": {"bar": "met", "least_change_taken_as_resolved": "12%"}, "Young's modulus": {"bar": "missed, with an error in a change of 21% (23% among films), against a bar of 11% and 64% for predicting no change", "least_change_taken_as_resolved": "26%"}, "refractive index": {"bar": "missed, with an error in a change of 4.1% among films, against a bar of 3.5% and 19% for predicting no change", "least_change_taken_as_resolved": "7%"}, "dielectric constant κ": {"bar": "missed, with an error in a change of 37% (45% among films), against a bar of 15% and 90% for predicting no change", "least_change_taken_as_resolved": "57%"}, "Tauc gap": {"bar": "missed, with an error in a change of 23%, against a bar of 9% and 39% for predicting no change", "least_change_taken_as_resolved": "26%"}, "mean bond length": {"bar": "missed, with an error in a change of 2.7% among films, against a bar of 2% and 22% for predicting no change", "least_change_taken_as_resolved": "4%"}, "mean coordination number": {"bar": "missed, with an error in a change of 13% (15% among films), against a bar of 10% and 69% for predicting no change", "least_change_taken_as_resolved": "17%"}}}, "atoms_in_the_cell": {"Hf": 18, "O": 66, "Ta": 12}, "density_g_per_cm3": 8.457, "youngs_modulus_gpa": 131.601, "mean_coordination": 6.033, "mean_bond_length_angstrom": 2.054, "formation_energy_ev_per_atom": -3.403, "static_dielectric_constant": 17.075, "refractive_index": 2.077, "tauc_gap_ev": 4.865, "bulk_modulus_gpa": 108.773, "shear_modulus_gpa": 50.68, "electronic_dielectric_constant": 4.166, "hse06_gap_between_levels_at_gamma_ev": 4.639, "failures": [], "structure_from_the_learned_potential": {"cubic_cell_side_angstrom": 10.845, "positions_angstrom": {"Hf": [[8.229, 7.225, 4.321], [0.466, 1.112, 4.421], [0.456, 4.132, 5.45], [6.525, 7.33, 9.679], [6.348, 6.8, 1.823], [6.407, 10.138, 4.03], [8.297, 5.059, 6.844], [7.727, 0.257, 9.458], [8.468, 3.879, 3.7], [3.643, 3.777, 7.971], [9.774, 2.021, 0.474], [3.144, 5.98, 3.703], [3.708, 4.973, 0.422], [0.796, 5.086, 8.646], [0.192, 0.37, 8.012], [2.839, 2.524, 2.589], [0.37, 8.019, 3.439], [5.58, 3.261, 4.672]], "O": [[3.827, 0.003, 7.412], [9.942, 2.764, 4.53], [6.458, 0.363, 0.088], [8.042, 0.008, 3.11], [1.599, 2.759, 4.196], [10.242, 4.542, 7.241], [1.525, 8.293, 5.268], [1.845, 4.127, 7.028], [7.732, 9.038, 5.409], [2.218, 7.59, 2.821], [10.782, 10.072, 3.824], [3.659, 8.827, 1.149], [9.089, 7.194, 7.29], [4.936, 8.841, 9.583], [2.591, 4.786, 9.47], [6.271, 1.626, 8.602], [5.254, 10.467, 2.472], [1.548, 0.07, 9.43], [7.983, 3.283, 7.734], [6.44, 8.501, 0.7], [4.576, 5.125, 4.975], [9.077, 0.044, 0.451], [0.358, 1.399, 6.387], [3.499, 2.912, 0.588], [2.717, 4.514, 2.34], [9.538, 1.108, 9.083], [3.826, 0.029, 10.321], [7.244, 5.462, 8.725], [6.504, 8.065, 3.408], [1.575, 9.597, 7.284], [0.676, 2.437, 10.535], [10.072, 7.739, 5.116], [10.368, 1.223, 2.301], [2.951, 2.183, 8.851], [7.931, 6.481, 0.31], [0.921, 6.864, 7.823], [6.878, 6.403, 5.692], [3.933, 7.656, 4.94], [6.318, 7.793, 7.62], [9.445, 3.794, 1.69], [9.887, 9.618, 7.368], [6.733, 3.28, 3.06], [3.743, 8.26, 7.357], [2.299, 0.006, 4.847], [2.219, 6.309, 0.518], [6.378, 1.174, 5.215], [9.34, 5.356, 4.931], [4.821, 2.63, 6.643], [1.335, 5.626, 4.567], [2.179, 0.95, 1.548], [5.311, 6.215, 10.771], [2.049, 8.451, 9.795], [7.89, 9.018, 9.269], [9.123, 8.403, 2.81], [5.077, 3.887, 9.525], [10.377, 5.279, 10.241], [7.927, 5.81, 2.777], [5.006, 9.98, 5.526], [4.333, 2.141, 3.656], [4.66, 5.941, 2.27], [7.979, 2.781, 10.556], [10.628, 6.43, 2.124], [0.436, 9.02, 1.494], [7.129, 10.581, 7.46], [7.362, 3.894, 5.437], [4.507, 5.642, 7.532]], "Ta": [[2.021, 8.097, 0.849], [0.224, 8.153, 6.712], [7.963, 8.755, 7.281], [2.407, 1.5, 10.538], [3.107, 9.474, 5.783], [6.911, 3.517, 9.205], [5.052, 6.819, 6.297], [5.188, 9.978, 0.672], [9.48, 5.583, 1.001], [9.536, 10.248, 2.225], [5.553, 0.833, 6.889], [3.281, 9.514, 8.863]]}}, "structure_relaxed_by_dft": {"cubic_cell_side_angstrom": 10.814, "positions_angstrom": {"Hf": [[8.211, 7.191, 4.321], [0.442, 1.114, 4.391], [0.441, 4.115, 5.426], [6.496, 7.323, 9.647], [6.341, 6.774, 1.812], [6.399, 10.102, 4.007], [8.262, 5.04, 6.831], [7.714, 0.275, 9.449], [8.425, 3.858, 3.676], [3.622, 3.77, 7.934], [9.756, 2.027, 0.474], [3.143, 5.963, 3.691], [3.708, 4.946, 0.418], [0.784, 5.043, 8.62], [0.204, 0.381, 7.975], [2.831, 2.504, 2.584], [0.381, 7.996, 3.451], [5.557, 3.243, 4.66]], "O": [[3.805, 0.006, 7.385], [9.891, 2.745, 4.515], [6.436, 0.368, 0.1], [8.018, 10.809, 3.084], [1.576, 2.761, 4.168], [10.2, 4.511, 7.225], [1.531, 8.259, 5.271], [1.843, 4.123, 6.988], [7.72, 9.021, 5.387], [2.224, 7.58, 2.815], [10.741, 10.035, 3.827], [3.651, 8.773, 1.119], [9.076, 7.177, 7.275], [4.926, 8.827, 9.558], [2.578, 4.76, 9.445], [6.241, 1.625, 8.595], [5.201, 10.424, 2.483], [1.539, 0.055, 9.413], [7.934, 3.261, 7.694], [6.429, 8.48, 0.702], [4.546, 5.111, 4.983], [9.048, 0.053, 0.437], [0.368, 1.429, 6.363], [3.514, 2.881, 0.592], [2.711, 4.492, 2.33], [9.529, 1.118, 9.061], [3.821, 0.041, 10.283], [7.216, 5.448, 8.695], [6.494, 8.04, 3.393], [1.579, 9.574, 7.271], [0.686, 2.458, 10.507], [10.044, 7.707, 5.107], [10.346, 1.214, 2.289], [2.926, 2.169, 8.8], [7.909, 6.473, 0.295], [0.929, 6.829, 7.824], [6.859, 6.394, 5.684], [3.94, 7.656, 4.907], [6.307, 7.79, 7.595], [9.424, 3.777, 1.69], [9.866, 9.605, 7.342], [6.691, 3.26, 3.025], [3.735, 8.229, 7.322], [2.29, 0.01, 4.814], [2.204, 6.27, 0.519], [6.388, 1.181, 5.194], [9.315, 5.333, 4.913], [4.819, 2.633, 6.631], [1.327, 5.62, 4.551], [2.159, 0.926, 1.547], [5.295, 6.2, 10.743], [2.038, 8.406, 9.757], [7.875, 9.003, 9.253], [9.099, 8.365, 2.81], [5.044, 3.88, 9.517], [10.342, 5.26, 10.212], [7.921, 5.781, 2.754], [5.017, 9.973, 5.529], [4.302, 2.104, 3.681], [4.655, 5.908, 2.27], [7.96, 2.773, 10.53], [10.624, 6.43, 2.103], [0.414, 9.012, 1.485], [7.124, 10.569, 7.449], [7.322, 3.902, 5.408], [4.508, 5.63, 7.547]], "Ta": [[1.998, 8.056, 0.848], [0.226, 8.113, 6.712], [7.953, 8.751, 7.264], [2.409, 1.498, 10.506], [3.101, 9.459, 5.758], [6.874, 3.502, 9.185], [5.026, 6.817, 6.296], [5.169, 9.944, 0.676], [9.45, 5.575, 1.006], [9.525, 10.194, 2.195], [5.544, 0.827, 6.859], [3.254, 9.499, 8.842]]}}, "run_times": ["melt and quench on the learned potential PET-MAD-S 1.6, 5 runs (96 to 99 atoms): 3,881 to 7,581 s each on 4 vCPUs (AMD EPYC, Intel Xeon).", "r²SCAN+rVV10 relaxation in VASP, 6 runs (96 to 99 atoms): 281 to 752 s each on 16 vCPUs (AMD EPYC, Intel Xeon).", "r²SCAN response to a field in VASP, 4 runs (96 to 99 atoms): 1,259 to 1,933 s each on 16 vCPUs (AMD EPYC, Intel Xeon).", "r²SCAN+rVV10 force constants in VASP, 4 runs (96 to 99 atoms): 476 to 726 s each on 16 vCPUs (AMD EPYC, Intel Xeon).", "r²SCAN+rVV10 elastic constants in VASP, 6 runs (96 to 99 atoms): 714 to 1,382 s each on 16 vCPUs (AMD EPYC, Intel Xeon).", "HSE06 levels in VASP, 4 runs (96 to 99 atoms): 204 to 373 s each on 16 vCPUs (AMD EPYC).", "r²SCAN optical spectrum in VASP, 4 runs (96 to 99 atoms): 518 to 882 s each on 16 vCPUs (AMD EPYC, Intel Xeon).", "melt and quench on the learned potential PET-MAD-S 1.6 (with VASP's single points, to correct its pressure) (96 atoms): 6,171 s on 4 vCPUs (AMD EPYC)."]}